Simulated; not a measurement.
{"formula": "Ta3N5", "space_group": "Cmcm", "property": "point defect", "of": {"defect": "P on Ta's site", "site": ["Ta", "8f", 0, 0.1334, 0.56]}, "method": {"name": "DD-RSH-CAM supercell at one k-point, with the atoms relaxed from where r²SCAN left them after a search in PBEsol, and corrected for its size, with r²SCAN's changes of energy in a larger supercell of 160 atoms", "program": "VASP 6.6.1, with our DFT code for the band gap and the permittivities, and pydefect 0.10.1 for the correction", "known_error": "This sort of defect wasn't checked systematically, but donors' levels deeper than 0.1 eV were 0.4 eV from measured ones on average, and anion vacancies' 0.2 eV; those tests had no larger supercell and no relaxation in the hybrid. This method failed a later check on impurities of many sorts, though it would have passed without the cases in Ge. It missed 6 of 24 measured levels, and we allowed at most a fifth. With each missed one put at a band edge, it was off by 19% of the gap on average, and a guess of mid-gap by 28%. That leaves out 82 more, which it hadn't settled or hadn't been run for. Of the 17 in hosts other than Ge it missed 3, and was off by 14%, against that guess's 25%."}, "notes": ["An electron that might trap itself beside it wasn't sought. This P has no valence electron left to give once the defect's charge is 0, so at +4 the further holes are on the host's atoms. Only the nearest neighbours are listed, so longer bonds may be left out. An element's sites are numbered in the order in which the structure lists them.", "The remaining notes are on the crystal's structure and ground state.", "The gap in r²SCAN is typically 20 to 30% too narrow, by our tests."], "caution": "Some of these results are doubtful; see the notes after them.", "structure": {"cell": {"a": 3.873, "b": 10.26, "c": 10.296}, "sites": [["Ta", "4c", 0, 0.1968, 0.25], ["Ta", "8f", 0, 0.1334, 0.56], ["N", "4c", 0, 0.7631, 0.25], ["N", "8f", 0, 0.047, 0.1188], ["N", "8f", 0, 0.3079, 0.0741]], "relaxed_in": "r²SCAN", "starting_structure": "a measured one from the Crystallography Open Database"}, "values": {"host_band_gap_eV": 2.35, "stable_charges": null, "transition_levels": [{"charges": "+4/+3", "above_valence_band_eV": 1.09, "below_conduction_band_eV": 1.27}, {"charges": "+3/0", "above_valence_band_eV": null, "below_conduction_band_eV": null}]}, "ground_state": {"method": "r²SCAN", "program": "our DFT code", "energy_above_hull_meV_per_atom": 0, "magnetic_order": "none"}, "notes_on_the_results": {"notes": ["Charges from +4 to −2 were calculated, in a supercell of 80 atoms whose images lie 10.3 Å apart. There, at one mean-value k-point, away from Γ, VASP relaxed 88 defect structures with PBEsol, and then, with r²SCAN, the best at each charge that the defect held. A relaxation stops, often at its first step in the second functional, once it is predicted to gain under 4 meV more in the first or 8 meV in the second, and that gain is counted. One that runs out of steps may have up to 50 meV left. The size correction (after Kumagai and Oba) uses a static permittivity of 33 to 56 by axis. Each of two sites of Ta had its own search through the charges. The numbers here are for the site Ta2, on which the defect costs least in r²SCAN, to within 0.1 eV, in mid-gap.", "VASP then relaxed the perfect cell and eight of the defect's structures in DD-RSH-CAM, on the same lattice. The perfect cell's atoms moved by up to 0.01 Å, which gained 0.04 eV, and the defect's structures were given the same moves beforehand. The valence-band top is the perfect cell's highest level, moved by r²SCAN's step from its k-point to the true top. The gap of 2.35 eV is DD-RSH-CAM's by our DFT code on r²SCAN's structure, plus the 0.01 eV by which relaxing widened it at the cell's k-point. These values leave out spin–orbit coupling, which hardly changes the ground state's gap. DD-RSH-CAM's share of exact exchange falls from 100% at short range to 11% at long range, which is the inverse of the crystal's electronic permittivity, and is half way between at 0.3 Å. Where a band edge is made of d levels whose shell isn't full, DD-RSH-CAM's gap can be far too wide: by 1 to 3 eV in the monoxides from MnO to NiO (Liu et al., 2020, J. Phys.: Condens. Matter 32, 015502). In our tests it is 0.7 eV too wide in TiO₂, whose shell is empty, and in LiCoO₂, whose cobalt has no moment, it is 6.5 eV where HSE06 gives 4.2.", "The study in r²SCAN has these doubts. The closed shell at a charge of +2 came out unstable beside a stable open one, from whose structure it wasn't started. So a lower form or spin of it may have been missed, and its energy and levels aren't settled. That charge may be the lowest in mid-gap, so the energy there isn't settled. The hybrid started only from its structures, so a level beside a charge of +2 isn't settled here either.", "With r²SCAN, VASP also relaxed the states that are stable or nearly so in a larger supercell, of 160 atoms whose images lie 12.9 Å apart, and corrected them likewise. That changed their energies by +0.11 eV at +4, +0.08 eV at +3, +0.04 eV at +2, 0.00 eV at +1, −0.02 eV at 0 and +0.03 eV at −1. DD-RSH-CAM wasn't run in that cell, and its energies at those charges are given the same changes.", "As the Fermi level rises through the gap, the defect's charge seems to go from +4 to +3, then 0. (+4/+3) lies 1.09 eV above the valence-band top and 1.27 eV below the conduction-band bottom. (+3/0) isn't settled, and came out 1.25 eV above the valence-band top and 1.11 eV below the conduction-band bottom. It takes more than one electron at once (negative U), and there the charge +2 lies 0.25 eV higher and +1 lies 0.84 eV higher. No negative state was found to be stable in the gap (though the crossing (0/−2) lies only 0.06 eV inside the conduction band).", "Counting from the valence-band top, the study from r²SCAN's energies, in HSE06's gap of 2.2 eV, has (+4/+3) at 0.89 eV; (+3/0) at 0.94 eV. That puts (+4/+3) 1.35 eV and (+3/0) 1.29 eV below HSE06's conduction-band bottom. Not all of that study's levels are settled.", "At a charge of 0, it has 4 N at 1.65 to 1.74 Å, where Ta had 6 N at 1.94 to 2.26 Å (of which 2 N are now 2.74 to 2.84 Å away), and lies 0.3 Å off the site. At a charge of +3, with one unpaired electron and 76% of the atoms' spin on two N, it has 4 N at 1.60 to 1.71 Å, where Ta had 6 N at 1.94 to 2.26 Å (of which 2 N are now 2.53 to 2.81 Å away), and lies 0.6 Å off the site, and one N atom has moved 1.4 Å towards the defect's site, and two N have formed a bond of 1.35 Å. At a charge of +4, it has 4 N at 1.60 to 1.71 Å, where Ta had 6 N at 1.94 to 2.26 Å (of which 2 N are now 2.52 to 2.58 Å away), and lies 0.7 Å off the site, and one N atom has moved 1.7 Å towards the defect's site, and two N have formed a bond of 1.44 Å.", "At a charge of −2 it can rearrange, but the best such structure that was found misses being stable by 0.13 eV where it comes nearest: it has 3 N at 1.70 to 1.75 Å, where Ta had 6 N at 1.94 to 2.26 Å (of which 3 N are now 2.59 to 2.70 Å away), and lies 0.5 Å off the site.", "The defect's own relaxation in DD-RSH-CAM gained 0.05 eV at +4, 0.05 eV at +3, 0.04 eV at +2, 0.11 eV at +1, 0.04 eV at 0, 0.05 eV at −1 and 0.04 eV at −2.", "At a charge of +4 the defect can capture an electron from the conduction-band bottom, which frees 1.27 eV. Its luminescence isn't settled, since with the atoms held the charge of +3 didn't stay on the defect, so these numbers are only for information. The atoms then rearrange, by 9.1 amu^½ Å in mass-weighted distance, and give 1.28 eV to phonons, which is more than that, so it gives off no light. Of that relaxation, 0.13 eV is the correction for the cell's size, mostly for the ions' polarisation beyond it. The motion and its forces are only those within the cell. An atom moves by 1.5 Å or more, so that distance is too long if a like site lies nearer. By the forces that set off that motion, the phonons' mean energy is 12 meV, and so the Huang–Rhys factor is 103. The two states' parabolas cross 0.00 eV up, which is the classical barrier to capture without light. Any error in DD-RSH-CAM's gap passes into these energies.", "The levels on the other site are only for information, and are from r²SCAN's energies in the first supercell, counted from HSE06's valence-band top. On Ta1 it costs 0.85 eV more in mid-gap, and has (+4/+3) at 0.85 eV; (+3/0) at 1.08 eV; (0/−1) at 1.76 eV; (−1/−2) at 2.14 eV.", "This defect has no settled list of stable charges in r²SCAN, HSE06 or DD-RSH-CAM, so the functionals aren't compared on those, or on whether it has donor or acceptor levels. The one level that can be compared is (+4/+3): r²SCAN, HSE06 and DD-RSH-CAM put it 40%, 46% and 46% of the way up their gaps, and differ by 6% of the gap. Levels that aren't settled in r²SCAN, HSE06 or DD-RSH-CAM are left out of this comparison, and the functionals may differ more on those. These results aren't independent: each hybrid starts from r²SCAN's structures and spins and tries no other charge, and r²SCAN takes HSE06's band edges.", "Across a series of dopants on Ta's site in this crystal, r²SCAN and HSE06 agree on the trend of the levels that both give as values. Among 7 dopants, 10 pairs of those levels have the same charges and lie at least 5% of the gap apart in some functional, and both put 10 of these pairs in the same order. That leaves out any level that one of them doesn't settle, on which they may agree less. On whether a dopant can turn positive, negative, both or neither anywhere in the gap, they agree for 10 of the 10 whose stable charges both give. DD-RSH-CAM has too few of those levels to be compared."]}, "run_times": {"this_property": ["Our DFT code, r²SCAN DFPT permittivity and Born charges with their ground state (16 atoms, 80 k-points, further k-points of its own for the field's response): 34 s on 16 vCPUs (Intel Xeon).", "Our DFT code, RPA@r²SCAN dielectric matrix at one q-point with its ground state (16 atoms, 3 k-points, 853 empty bands, 150 eV screening cutoff): 14 s on 16 vCPUs (AMD EPYC).", "Our DFT code, DD-RSH-CAM single point (16 atoms, 81 k-points): 90 s on 16 vCPUs (Intel Xeon).", "Our DFT code, DD-RSH-CAM's screened stand-in single point with band energies (16 atoms, 81 k-points, bands at 10 k-points): 2.2 min on 16 vCPUs (AMD EPYC).", "Our DFT code, r²SCAN single point (16 atoms, 48 k-points): 7 s on 4 vCPUs (AMD EPYC).", "Our DFT code, HSE06 single point with band energies (16 atoms, 81 k-points, bands at 10 k-points): 2.4 min on 16 vCPUs (AMD EPYC).", "Our DFT code, r²SCAN single point with band energies (16 atoms, 96 k-points, bands at 4 k-points): 10 s on 4 vCPUs (AMD EPYC).", "Our DFT code, r²SCAN DFPT Γ-point phonons, permittivity and Born charges with their ground state (16 atoms, 80 k-points, further k-points of its own for the field's response): 58 s on 16 vCPUs (Intel Xeon).", "pydefect, finite-size charge corrections, 117 runs: 2 to 7 s each on 4 vCPUs, summing to 5.2 min.", "Its runs, timed or not, include those on the perfect crystal, and the semilocal search for the defect's structures."]}}